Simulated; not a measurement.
{"formula": "GdNi4As2", "space_group": "P4_2/mnm", "property": "relaxed structure and formation energy", "method": {"name": "r²SCAN", "program": "dft", "known_error": "On compounds other than oxides and halides in our tests, it missed measured formation enthalpies by 0.06 eV per atom and volumes by 1.6% on average. Its competing phases and elements may have used one too. Put on one zero, their energies agreed within 0.13 meV per atom in nine of ten, but about one magnetic run in fifty ended in another state."}, "notes": ["A learned potential took the relaxation's first steps, and DFT finished it. No distortion of lower symmetry was looked for, except any that an order of spins or orbitals brings, so the crystal may be unstable against one.", "The hull is built from a list of measured and predicted phases of these elements, in the same method. Most of those were relaxed by a learned potential and then loosely by DFT, which in a few left the potential's cell as it was.", "In our tests the cohesive energies of 22 transition metals missed by 0.4 eV per atom on average, and a compound carries its elements' errors in proportion.", "The states at the Fermi level are averaged over about 0.1 eV.", "Our list of phases has no other structure of this formula, so none was compared.", "A non-collinear magnetic order, of which none was calculated, may be lower.", "r²SCAN can choose the wrong magnetic order in a metal."], "structure": {"cell": {"a": 7.253, "c": 3.731}, "sites": [["Gd", "2a", 0, 0, 0], ["Ni", "8i", 0.153, 0.5872, 0], ["As", "4f", 0.2812, 0.2812, 0]], "relaxed_in": "r²SCAN", "before_relaxation": {"source": "a calculated one from the Open Quantum Materials Database", "space_group": "P4_2/mnm", "cell": {"a": 7.27, "c": 3.783}, "sites": [["Gd", "2a", 0, 0, 0], ["Ni", "8i", 0.153, 0.5887, 0], ["As", "4f", 0.2817, 0.2817, 0]]}}, "values": {"formation_energy_eV_per_atom": -0.625, "energy_above_hull_meV_per_atom": 15, "cohesive_energy_eV_per_atom": 4.68, "band_gap_eV": 0.0, "states_at_fermi_level_per_eV_per_atom": 0.73, "unenhanced_sommerfeld_coefficient_mJ_per_K2_per_mol_of_atoms": 1.72, "density_g_per_cm3": 9.17, "volume_Å3_per_atom": 14.02, "magnetic_order": "antiferromagnetic", "kind_of_order_is_decided_in_this_method": true, "net_moment_μB_per_formula_unit": 0.0, "dimensions_of_bonding": 3, "is_polar": false, "nearest_neighbours_Å": {"Ni–As": 2.39, "Gd–As": 2.88}, "neighbours": {"Gd": "6 As (2 at 2.88 and 4 at 2.92 Å), 12 Ni (4 at 3.19 and 8 at 3.20 Å) and 2 Gd at 3.73 Å [GdAs₆ octahedron, angles 79 to 101°]", "Ni": "3 As (2 at 2.39 and 1 at 2.41 Å), 6 Ni (1 at 2.55, 4 at 2.60 and 1 at 2.67 Å) and 3 Gd (1 at 3.19 and 2 at 3.20 Å)", "As": "6 Ni (4 at 2.39 and 2 at 2.41 Å) and 3 Gd (1 at 2.88 and 2 at 2.92 Å)"}, "lowest_mixture_of_other_formulas": [{"formula": "Gd6Ni20As13", "space_group": "P-6", "share_of_atoms": 0.796, "formation_energy_eV_per_atom": -0.715, "structure_is_by_analogy": true}, {"formula": "Ni", "share_of_atoms": 0.163}, {"formula": "GdAs", "space_group": "Fm-3m", "share_of_atoms": 0.041, "formation_energy_eV_per_atom": -1.746, "structure_is_from": "the Materials Project"}], "energy_above_that_mixture_meV_per_atom": 15}, "notes_on_the_results": {"notes": ["Through its 6 As, Gd shares edges with 2 Gd and 12 Ni, and corners with 8 Gd (Gd–As–Gd 140°) and 12 Ni. Through its 3 As, Ni shares edges with 3 Gd and 1 Ni, and corners with 3 Gd and 13 Ni (Ni–As–Ni 66 to 148°).", "The formation energy is relative to ferromagnetic hcp Gd, ferromagnetic fcc Ni and black As (not its usual form).", "The relaxed crystal is itself among the listed phases, one built by analogy with a form of TbNi₄As₂."]}, "run_times": {"relaxation_and_ground_state": ["r²SCAN single point, 4 runs (14 atoms, spin-polarised): from 20 s (48 k-points) to 42 s (256 k-points, light settings) on 4 vCPUs (AMD EPYC), summing to 2.1 min.", "r²SCAN single point, 11 runs (spin-polarised): from 10 s (14 atoms, 216 k-points, light settings) to 2.8 min (56 atoms, 128 k-points) on 16 vCPUs (AMD EPYC), summing to 8.1 min.", "r²SCAN relaxation, 2 runs (spin-polarised): 21 s (14 atoms, 192 k-points, 5 steps) and 3.5 min (56 atoms, 128 k-points, 4 steps) on 16 vCPUs (AMD EPYC).", "r²SCAN single point with band energies (14 atoms, 512 k-points, bands at 214 k-points, spin-polarised): 59 s on 16 vCPUs (AMD EPYC).", "Together these used 3.6 vCPU-hours."]}}